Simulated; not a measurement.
{"material": "amorphous N₅₂Si₄₈ at 2.627 g/cm³", "family": "covalent amorphous films", "design": {"base": "Si", "second": "N", "second_percent": 52, "third": null, "third_percent": 0, "fourth": null, "fourth_percent": 0, "packing": 89}, "nominal_atomic_percent": {"N": 52.0, "Si": 48.0}, "method": "One cell of this glass, which learned potentials quenched from the melt and DFT then relaxed. One cell's values scatter about the glass's. Springs hindered gas molecules from forming while it was hot, and where there is Si they also hinder any O from bonding to C or H. The density is an input. So fast a quench leaves far more dangling bonds than a real film has, and the composition may really crystallise or unmix. VASP then calculated the cells in r²SCAN+rVV10 at one k-point, without spin. A cell counts as relaxed if no force is over 0.15 eV/Å. A learned potential proposes how the ions follow a strain or a field, and directions in which it slides are pinned. That can leave one cell's modulus a fifth too high. The moduli are Voigt's averages, an upper bound. Neighbours are counted within 0.4 Å of the sum of their covalent radii but not across four-membered rings, and their means are over the atoms other than hydrogen. The mean bond length averages each kind of bond's median, and leaves out bonds to hydrogen. The formation energy is from the elements' crystals and molecules, whose runs had their own cutoff and k-meshes, with no correction. The electrons' responses are plain r²SCAN's. The spectrum is of independent electrons on a finer mesh, with the empty bands raised by HSE06's shift. The index is at 633 nm, from ε∞ in a finite field, with that spectrum's dispersion. A defect's absorption can pull a cell's index below √ε∞.", "check_against_measurements": {"summary": "Against measurements on deposited films, at their measured densities, this method's mean error, and its root-mean-square error in a change, were: Young's modulus 15% high and 31% (9 cases, and 4 with no value); index 31% high and 76% (10 cases, and 7 with no value); dielectric constant κ 4% low and 23% (13 cases, and 1 with no value). Over amorphous materials of all sorts, they were 1% high and 2% for 50 bond lengths, and 1% high and 13% for 53 coordination numbers. The index did no better than predicting no change. No formation energy or thermal conductivity was compared.", "properties": {"Young's modulus": {"bar": "missed, with an error in a change of 31%, against a bar of 22% and 143% for predicting no change", "least_change_taken_as_resolved": "37%"}, "dielectric constant κ": {"bar": "missed, with an error in a change of 23%, against a bar of 15% and 40% for predicting no change", "least_change_taken_as_resolved": "27%"}, "mean bond length": {"bar": "missed, with an error in a change of 2.7% among films, against a bar of 2% and 22% for predicting no change", "least_change_taken_as_resolved": "4%"}, "mean coordination number": {"bar": "missed, with an error in a change of 13% (15% among films), against a bar of 10% and 69% for predicting no change", "least_change_taken_as_resolved": "17%"}}, "failed": {"refractive index": "an error in a change of 76%, against a bar of 3.5% and 18% for predicting no change"}}, "atoms_in_the_cell": {"N": 52, "Si": 48}, "density_g_per_cm3": 2.627, "youngs_modulus_gpa": 183.773, "mean_coordination": 3.38, "mean_bond_length_angstrom": 1.818, "formation_energy_ev_per_atom": -0.862, "pressure_gpa": -6.192, "static_dielectric_constant": 10.563, "refractive_index": 2.655, "bulk_modulus_gpa": 109.111, "shear_modulus_gpa": 75.361, "electronic_dielectric_constant": 5.901, "hse06_gap_between_levels_at_gamma_ev": 1.253, "failures": [], "structure_from_the_learned_potential": {"cubic_cell_side_angstrom": 10.949, "positions_angstrom": {"N": [[2.88, 5.987, 4.494], [4.461, 7.496, 2.484], [7.326, 7.126, 2.392], [4.492, 7.09, 7.65], [8.883, 8.398, 0.2], [3.8, 4.885, 1.237], [7.264, 1.678, 3.402], [7.192, 3.181, 6.0], [7.57, 6.009, 4.997], [4.156, 9.848, 6.832], [3.904, 3.001, 3.875], [9.984, 6.327, 1.69], [7.362, 3.816, 9.757], [5.186, 7.604, 5.122], [3.506, 7.6, 10.85], [6.528, 9.73, 3.121], [2.566, 0.834, 8.653], [0.635, 7.602, 10.501], [10.758, 3.583, 1.5], [5.748, 0.981, 7.616], [9.328, 8.915, 2.971], [5.033, 0.574, 4.747], [2.228, 8.942, 8.609], [1.746, 6.598, 2.018], [8.235, 4.351, 2.79], [0.865, 0.267, 5.987], [0.161, 1.467, 10.592], [1.91, 3.487, 10.245], [10.895, 5.043, 3.95], [6.757, 5.406, 7.639], [2.488, 0.285, 3.568], [7.175, 8.079, 7.003], [3.887, 2.331, 10.844], [4.661, 10.026, 9.546], [9.763, 2.387, 5.194], [10.52, 0.514, 1.933], [8.467, 2.242, 0.903], [7.432, 10.08, 9.237], [4.373, 4.779, 9.286], [5.872, 3.113, 1.613], [4.777, 0.662, 1.962], [0.238, 1.992, 7.656], [5.491, 5.212, 3.488], [6.066, 8.95, 0.598], [10.218, 9.822, 9.082], [6.283, 7.557, 9.597], [10.153, 3.84, 9.708], [6.331, 1.281, 10.427], [8.828, 1.471, 9.139], [9.107, 0.062, 6.919], [2.199, 0.363, 0.628], [2.879, 1.928, 5.99]], "Si": [[3.521, 1.385, 4.49], [6.005, 4.232, 8.712], [3.83, 3.4, 5.718], [0.46, 10.86, 0.493], [8.922, 10.71, 8.628], [4.026, 8.172, 6.354], [7.491, 2.874, 2.176], [9.944, 4.769, 2.499], [10.372, 2.206, 9.154], [10.347, 4.185, 5.479], [0.482, 4.232, 10.874], [7.921, 9.198, 4.054], [4.68, 3.99, 2.577], [3.12, 0.348, 2.006], [6.26, 7.087, 7.955], [10.442, 8.932, 10.423], [3.37, 5.972, 8.342], [1.245, 10.282, 4.586], [1.742, 7.969, 5.388], [10.161, 2.016, 1.117], [8.891, 7.665, 1.778], [5.977, 0.407, 3.3], [2.171, 7.664, 9.63], [10.241, 10.353, 3.211], [4.947, 8.459, 10.326], [7.176, 5.64, 3.359], [2.372, 5.174, 6.13], [0.522, 6.401, 0.766], [7.765, 2.199, 10.26], [2.351, 1.689, 10.258], [4.48, 6.576, 3.974], [6.972, 7.607, 5.446], [3.416, 6.648, 1.369], [5.504, 10.814, 6.276], [1.296, 6.282, 3.708], [7.698, 4.834, 6.256], [7.863, 10.768, 5.781], [8.011, 1.996, 4.994], [3.335, 10.147, 8.443], [5.255, 1.792, 0.674], [6.009, 0.123, 9.18], [3.542, 4.018, 10.658], [8.754, 4.922, 9.684], [5.802, 2.67, 7.053], [7.373, 8.722, 10.345], [1.771, 1.267, 7.157], [6.004, 8.337, 2.155], [10.341, 1.155, 6.352]]}}, "structure_relaxed_by_dft": {"cubic_cell_side_angstrom": 10.949, "positions_angstrom": {"N": [[2.884, 5.892, 4.49], [4.446, 7.485, 2.499], [7.315, 7.123, 2.396], [4.482, 7.066, 7.651], [8.875, 8.402, 0.203], [3.796, 4.894, 1.24], [7.266, 1.691, 3.4], [7.191, 3.195, 5.999], [7.579, 6.025, 5.004], [4.173, 9.838, 6.826], [3.91, 2.998, 3.879], [9.966, 6.321, 1.674], [7.375, 3.832, 9.745], [5.179, 7.593, 5.117], [3.485, 7.617, 10.855], [6.543, 9.728, 3.132], [2.562, 0.827, 8.654], [0.627, 7.595, 10.495], [10.762, 3.59, 1.505], [5.783, 0.974, 7.591], [9.316, 8.905, 2.958], [5.032, 0.567, 4.739], [2.25, 8.908, 8.574], [1.731, 6.607, 2.026], [8.232, 4.352, 2.798], [0.871, 0.305, 5.984], [0.166, 1.475, 10.611], [1.905, 3.489, 10.279], [10.901, 5.05, 3.931], [6.747, 5.413, 7.634], [2.487, 0.272, 3.568], [7.134, 8.102, 7.005], [3.866, 2.32, 10.872], [4.655, 10.031, 9.542], [9.78, 2.407, 5.206], [10.486, 0.518, 1.931], [8.463, 2.257, 0.896], [7.437, 10.078, 9.243], [4.377, 4.76, 9.288], [5.867, 3.121, 1.596], [4.786, 0.651, 1.967], [0.248, 2.002, 7.676], [5.503, 5.196, 3.491], [6.057, 8.946, 0.61], [10.231, 9.821, 9.089], [6.272, 7.556, 9.606], [10.156, 3.85, 9.719], [6.322, 1.296, 10.407], [8.833, 1.471, 9.147], [9.117, 0.077, 6.925], [2.175, 0.339, 0.632], [2.896, 1.932, 5.987]], "Si": [[3.52, 1.38, 4.475], [6.014, 4.227, 8.712], [3.85, 3.403, 5.703], [0.441, 10.847, 0.492], [8.931, 10.71, 8.636], [4.043, 8.158, 6.361], [7.482, 2.883, 2.168], [9.931, 4.77, 2.493], [10.369, 2.212, 9.166], [10.432, 4.204, 5.487], [0.473, 4.232, 10.881], [7.938, 9.2, 4.053], [4.677, 3.986, 2.571], [3.126, 0.31, 1.997], [6.256, 7.084, 7.966], [10.441, 8.937, 10.435], [3.375, 5.948, 8.358], [1.231, 10.342, 4.575], [1.83, 8.017, 5.297], [10.155, 2.024, 1.123], [8.875, 7.66, 1.772], [5.99, 0.409, 3.3], [2.159, 7.658, 9.625], [10.18, 10.373, 3.218], [4.934, 8.466, 10.335], [7.181, 5.643, 3.372], [2.298, 5.138, 6.141], [0.507, 6.403, 0.767], [7.763, 2.21, 10.253], [2.329, 1.679, 10.279], [4.482, 6.538, 3.98], [6.965, 7.619, 5.447], [3.414, 6.655, 1.369], [5.501, 10.807, 6.256], [1.319, 6.218, 3.702], [7.737, 4.845, 6.273], [7.886, 10.814, 5.769], [8.02, 2.012, 4.989], [3.332, 10.143, 8.434], [5.25, 1.783, 0.674], [6.015, 0.118, 9.178], [3.539, 4.006, 10.669], [8.766, 4.953, 9.644], [5.815, 2.675, 7.044], [7.366, 8.723, 10.352], [1.78, 1.284, 7.162], [5.993, 8.336, 2.169], [10.346, 1.179, 6.373]]}}, "run_times": ["melt and quenches on learned NEPs in LAMMPS, and an anneal on PET-MAD-S 1.6, 6 runs (100 atoms): 4,340 to 5,564 s each on 4 vCPUs (AMD EPYC).", "r²SCAN+rVV10 relaxation in VASP, 6 runs (100 atoms): 326 to 2,060 s each on 16 vCPUs (AMD EPYC, Intel Xeon).", "r²SCAN response to a field in VASP, 4 runs (100 atoms): 1,260 to 2,058 s each on 16 vCPUs (AMD EPYC, Intel Xeon).", "r²SCAN response to a field in VASP (again, by damped steps, as the Born charges had missed their sum rule), 3 runs (100 atoms): 4,617 to 8,484 s each on 16 vCPUs (AMD EPYC).", "r²SCAN+rVV10 force constants in VASP, 4 runs (100 atoms): 563 to 884 s each on 16 vCPUs (AMD EPYC, Intel Xeon).", "r²SCAN+rVV10 elastic constants in VASP, 6 runs (100 atoms): 1,132 to 1,371 s each on 16 vCPUs (AMD EPYC).", "HSE06 levels in VASP, 4 runs (100 atoms): 91 to 135 s each on 16 vCPUs (AMD EPYC).", "r²SCAN optical spectrum in VASP, 4 runs (100 atoms): 385 to 462 s each on 16 vCPUs (AMD EPYC)."]}